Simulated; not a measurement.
{"formula": "Fe4Pd5Pt", "space_group": "P4/mmm", "property": "electric field gradients and quadrupole couplings", "method": {"name": "r²SCAN", "program": "our DFT code", "known_error": "These runs use our DFT code's usual PAW data, as the ground state did."}, "notes": ["The gradients are for atoms at rest. Vzz is the tensor's principal value of largest size. A coupling is the size of eQVzz/h, for the isotope's tabulated quadrupole moment Q (Stone, IAEA, INDC(NDS)-0833, 2021). A site's number counts its element's sites in the structure's order.", "Spin–orbit coupling is left out, which can move the gradients at and beside Pt. In our tests it moved some heavy elements' by next to nothing, and Bi's in Bi₂Se₃ by over half.", "We haven't compared a gradient at Pt with measurement, so the known error doesn't cover it.", "The gradients are those of the magnetic state, whose order, uneven filling of the orbitals or slight distortion can give a site a gradient or an asymmetry that the structure's symmetry forbids. Where it makes a site's atoms differ, the largest is given. An NQR line leaves out the hyperfine field of that order, which would split it.", "The remaining notes are on the crystal's structure and ground state.", "r²SCAN puts the magnetic metals Cr, Fe and Co too low in energy beside many of their compounds, so one that has been made can seem unstable, most of all where that element is among its competing phases.", "r²SCAN can give a metal moments that are too large, or that the real one lacks, and can choose the wrong order."], "caution": "The crystal's structure or ground state is in some doubt; see the notes after the results.", "values": {"sites": {"Fe1": {"Vzz_1e21_V_per_m2": 3.92, "asymmetry": 0.0}, "Fe2": {"Vzz_1e21_V_per_m2": 3.1, "asymmetry": 0.0}, "Pd1": {"Vzz_1e21_V_per_m2": 2.97, "asymmetry": 0.0, "isotope": "105Pd", "quadrupole_coupling_size_MHz": 47.4, "highest_NQR_line_MHz": 14.2}, "Pd2": {"Vzz_1e21_V_per_m2": 2.5, "asymmetry": 0.0, "isotope": "105Pd", "quadrupole_coupling_size_MHz": 39.9, "highest_NQR_line_MHz": 12.0}, "Pd3": {"Vzz_1e21_V_per_m2": 2.44, "asymmetry": 0.0, "isotope": "105Pd", "quadrupole_coupling_size_MHz": 39.0, "highest_NQR_line_MHz": 11.7}, "Pt": {"Vzz_1e21_V_per_m2": -1.86, "asymmetry": 0.0, "Vzz_axis": "along c"}}}, "structure": {"cell": {"a": 2.716, "c": 18.972}, "sites": [["Fe", "2g", 0, 0, 0.0983], ["Fe", "2g", 0, 0, 0.2948], ["Pd", "1c", 0.5, 0.5, 0], ["Pd", "2h", 0.5, 0.5, 0.1964], ["Pd", "2h", 0.5, 0.5, 0.3904], ["Pt", "1b", 0, 0, 0.5]], "relaxed_in": "r²SCAN", "starting_structure": "a calculated one from the Alexandria database"}, "ground_state": {"method": "r²SCAN", "program": "our DFT code", "energy_above_hull_meV_per_atom": 71, "magnetic_order": "ferromagnetic", "kind_of_order_is_decided_in_this_method": false}, "notes_on_the_results": {"notes": ["By Löwdin's projections in our DFT code, Pt's d orbitals hold 9.05 electrons, and dxy + dx²−y² − (dxz + dyz)/2 − dz² is −0.13, with z along the axis of Vzz. These counts move charge from anions to cations, so they compare only between sites with like neighbours, and to about 0.03 electron. A positive imbalance makes Vzz more positive, but uneven p orbitals, which aren't counted, often outweigh it.", "The gradient at Pd1, Pd2, Pd3 and Pt is what is left of large parts that cancel. In our repeats of gradients over 0.3 × 10²¹ V/m² that passed our other checks, our DFT code's and VASP's sizes differed by over a quarter at 3 of 36 sites of Pd.", "At Fe1, Fe2, Pd1, Pd2 and Pd3, a coarser mesh of k-points may change the gradient by up to a quarter, or by 0.04 × 10²¹ V/m² where it is small.", "The remaining notes are on the crystal's structure and ground state.", "The magnetic order is undecided, since the lowest states are too close to rank with confidence."]}, "run_times": {"this_property": ["Our DFT code, r²SCAN single point with electric field gradients (10 atoms, 2,646 k-points, spin-polarised): 1.8 min on 16 vCPUs (Intel Xeon).", "Our DFT code, r²SCAN single point with electric field gradients on a coarser k-mesh as a check (10 atoms, 1,352 k-points, spin-polarised): 3.2 min on 4 vCPUs (Intel Xeon).", "Our DFT code, r²SCAN single point (10 atoms, 676 k-points, spin-polarised): 21 s on 16 vCPUs (AMD EPYC).", "Together these used 47 vCPU-minutes."]}}